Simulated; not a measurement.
{"formula": "Ag2BeSnSe4", "space_group": "I-42m", "property": "point defect", "of": {"defect": "Sn on Ag's site"}, "method": {"name": "r²SCAN+rVV10 supercell at one k-point, searched from several starting structures in PBEsol, corrected for its size, and set against HSE06's band edges", "program": "VASP 6.6.1, with our DFT code for the band edges and the permittivity, and pydefect 0.10.1 for the correction"}, "notes": ["The remaining notes are on the crystal's structure and ground state.", "The ground state's two gaps alone don't show whether spin–orbit coupling has inverted the bands.", "r²SCAN+rVV10 puts Cu's and Ag's filled d levels too high, so such a compound's gap is typically 0.6 to 1.1 eV too narrow, and can close."], "caution": "Some of these results are doubtful; see the notes after them.", "values": {"host_band_gap_eV": 0.72, "stable_charges": [1, 0], "further_charges_may_be_stable": true, "transition_levels": [{"charges": "+1/0", "above_valence_band_eV": null, "below_conduction_band_eV": null}], "formation_energy_with_fermi_level_at_valence_band_top_eV": {"+1": 1.16, "0": null}, "formation_energy_with_fermi_level_in_mid_gap_eV": 1.52, "growth_for_these_energies": {"favours_the_defect": "most", "chemical_potentials_from_elements_at_0_K_eV": {"Sn": -0.95, "Ag": -0.1}, "in_equilibrium_with": ["the phases into which the crystal would decompose, in its place", "solid SnSe₂ from the Materials Project", "solid Ag₈SnSe₆ from the Materials Project", "solid AgSnSe₂ from the Materials Project"]}, "opposite_growth": {"chemical_potentials_from_elements_at_0_K_eV": {"Sn": -1.24, "Ag": -0.17}, "in_equilibrium_with": ["the phases into which the crystal would decompose, in its place", "solid SnSe₂ from the Materials Project", "solid AgSe₂ (structure by analogy)"], "adds_to_formation_energy_eV": 0.22}}, "structure": {"cell": {"a": 5.52, "c": 12.643}, "sites": [["Ag", "4d", 0, 0.5, 0.25], ["Be", "2a", 0, 0, 0], ["Sn", "2b", 0, 0, 0.5], ["Se", "8i", 0.2254, 0.2254, 0.1116]], "relaxed_in": "r²SCAN+rVV10", "starting_structure": "a calculated one, made by putting other elements into a structure from the Materials Project or the Crystallography Open Database and relaxing it with the learned potential PET-OMat"}, "ground_state": {"method": "r²SCAN+rVV10", "program": "our DFT code", "energy_above_hull_meV_per_atom": 54, "magnetic_order": "none"}, "notes_on_the_results": {"notes": ["Charges from +3 to +1 were calculated, in a supercell of 48 atoms whose images lie 10.8 Å apart. There, at one mean-value k-point, away from Γ, VASP relaxed ten defect structures with PBEsol, and then, with r²SCAN+rVV10, the best at each charge that the defect held. A relaxation stops, often at its first step in the second functional, once it is predicted to gain under 4 meV more in the first or 8 meV in the second, and that gain is counted. One that runs out of steps may have up to 50 meV left. The size correction (after Kumagai and Oba) uses a static permittivity of 9.5 to 12.0 by axis, from our DFT code's perturbation theory with r²SCAN. That functional gives this crystal a direct gap of only 0.19 eV, so the permittivity is a rough one, from a coarse k-mesh that avoids the points of high symmetry.", "Aligned by the mean electrostatic potential, HSE06's valence-band top lies 0.35 eV below r²SCAN+rVV10's, and its conduction-band bottom 0.22 eV above r²SCAN+rVV10's, whose gap is 0.15 eV with the supercell's settings. These values leave out spin–orbit coupling, which narrows the ground state's gap by 0.06 eV. Unless it is said below, a deep level stays put while those edges move, so its depth changes by that edge's shift.", "The level (+1/0) isn't settled: at a charge of 0, not every starting structure settled in the search for a distortion that traps its electron. It isn't known whether the defect can turn negative.", "At a charge of +1, it has 4 Se at 2.76 to 2.87 Å and 1 Ag at 3.18 Å, where Ag had 4 Se at 2.63 Å, and lies 0.5 Å off the site.", "These energies put the crystal 54 meV per atom above its competing phases of other formulas, so it is taken as level with them, which narrows the chemical potentials' range or fixes them.", "These further numbers aren't settled. With a calculated band mass of 0.11 free-electron masses, a hydrogen-like model would bind the electron at a charge of 0 by roughly 0.012 eV.", "These numbers aren't settled, and are only for information. With the Fermi level at the valence-band top, the formation energy came out at 1.87 eV or less at a charge of 0. A bound isn't a run's energy, but that of the next charge with a weakly bound carrier added.", "No growth is in equilibrium with so unstable a crystal. Its own atoms' chemical potentials are on average 0.05 eV higher than those that are used, and one element's may be many times that, which would shift the formation energies, but not the levels.", "With so narrow a gap in r²SCAN the bands are far from parabolic, so the band mass is rough, and so is a shallow level's depth. Only the nearest neighbours are listed, so longer bonds may be left out."], "on_the_method": {"known_error": "This sort of defect wasn't checked systematically, but donors' levels deeper than 0.1 eV were 0.4 eV from measured ones on average, and anion vacancies' 0.6 eV; formation energies were 0.5 eV off for Schottky and Frenkel pairs, nearly all in halides, and a like calculation of neutral oxygen vacancies was 0.8 eV off."}}, "run_times": {"this_property": ["Our DFT code, r²SCAN single point, 2 runs (8 atoms): 7 s (75 k-points) and 14 s (200 k-points) on 4 vCPUs (AMD EPYC).", "Our DFT code, r²SCAN single point with band energies, 3 runs (8 atoms, 147 k-points): from 9 s (bands at 3 k-points) to 18 s (bands at 70 k-points) on 4 vCPUs (AMD EPYC), summing to 37 s.", "Our DFT code, HSE06 single point with band energies, 2 runs (8 atoms, 75 k-points): 51 s (bands at 1 k-point) and 80 s (bands at 3 k-points) on 16 vCPUs (AMD EPYC).", "Our DFT code, HSE06 single point (8 atoms, 75 k-points): 19 s on 16 vCPUs (AMD EPYC).", "Our DFT code, r²SCAN single point with band energies (8 atoms, 147 k-points, bands at 4 k-points): 10 s on 4 vCPUs (Intel Xeon 6975P-C).", "Our DFT code, r²SCAN DFPT permittivity and Born charges with their ground state (8 atoms, 75 k-points): 32 min on 4 vCPUs (Intel Xeon Platinum 8124M).", "Our DFT code, r²SCAN DFPT Γ-point phonons with their ground state (8 atoms, 75 k-points): 54 min on 4 vCPUs (Intel Xeon 6975P-C).", "pydefect, finite-size charge corrections, 11 runs: 2 to 3 s each on 4 vCPUs (AMD EPYC), summing to 24 s.", "Its runs, timed or not, include those on the perfect crystal, and any on an element, but not those behind its hull of competing phases."]}}